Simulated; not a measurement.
{"formula": "Ca2PdO3", "space_group": "Immm", "property": "relaxed structure and formation energy", "method": {"name": "r²SCAN", "program": "dft", "known_error": "On oxides and halides in our tests, it missed measured formation enthalpies by 0.07 eV per atom and volumes by 1% on average. Its competing phases and elements may have used one too. Put on one zero, their energies agreed within 0.13 meV per atom in nine of ten, but about one magnetic run in fifty ended in another state."}, "notes": ["A learned potential took the relaxation's first steps, and DFT finished it. No distortion of lower symmetry was looked for, except any that an order of spins or orbitals brings, so the crystal may be unstable against one.", "The hull is built from a list of measured and predicted phases of these elements, in the same method. Most of those were relaxed by a learned potential and then loosely by DFT, which in a few left the potential's cell as it was.", "In our tests the cohesive energies of 22 transition metals missed by 0.4 eV per atom on average, and a compound carries its elements' errors in proportion.", "A label such as O1 counts that element's sites, in the structure's order.", "The formation energy is relative to fcc Ca, fcc Pd (ferromagnetic in r²SCAN, unlike the real metal; the moments lower that metal by about 10 meV per Pd atom) and O₂ molecules.", "Our list of phases has no other structure of this formula, so none was compared."], "caution": "Some of these results are doubtful; see the notes after them.", "structure": {"cell": {"a": 3.282, "b": 3.92, "c": 12.24}, "sites": [["Ca", "4i", 0, 0, 0.3507], ["Pd", "2a", 0, 0, 0], ["O", "2d", 0.5, 0, 0.5], ["O", "4i", 0, 0, 0.1656]], "relaxed_in": "r²SCAN", "before_relaxation": {"source": "a calculated one from the Alexandria database", "space_group": "Immm", "cell": {"a": 3.328, "b": 3.971, "c": 12.353}, "sites": [["Ca", "4i", 0, 0, 0.3505], ["Pd", "2a", 0, 0, 0], ["O", "2d", 0.5, 0, 0.5], ["O", "4i", 0, 0, 0.1662]]}}, "values": {"formation_energy_eV_per_atom": -2.328, "energy_above_hull_meV_per_atom": 59, "cohesive_energy_eV_per_atom": 5.13, "band_gap_eV": 0.5, "gap_is_direct": false, "least_direct_gap_eV": 0.97, "density_g_per_cm3": 4.95, "volume_Å3_per_atom": 13.12, "magnetic_order": "none", "dimensions_of_bonding": 3, "is_polar": false, "nearest_neighbours_Å": {"Pd–O": 1.96, "Ca–O": 2.27}, "neighbours": {"Ca": "7 O (1 at 2.27, 2 at 2.46 and 4 at 2.56 Å)", "Pd": "4 O (2 at 1.96 and 2 at 2.03 Å) [PdO₄ square]", "O1": "2 Pd at 1.96 Å (180° apart) and 4 Ca at 2.46 Å", "O2": "1 Pd at 2.03 Å and 5 Ca (1 at 2.27 and 4 at 2.56 Å)"}, "shortest_distances_of_other_pairs_Å": {"Ca–Pd": 3.14, "Ca–Ca": 3.28, "Pd–Pd": 3.28}, "lowest_mixture_of_other_formulas": [{"formula": "CaO", "space_group": "Fm-3m", "share_of_atoms": 0.556, "formation_energy_eV_per_atom": -3.219, "structure_is_from": "the Materials Project"}, {"formula": "CaPd3O4", "space_group": "Pm-3n", "share_of_atoms": 0.444, "formation_energy_eV_per_atom": -1.348, "structure_is_from": "the Materials Project"}], "energy_above_that_mixture_meV_per_atom": 59}, "notes_on_the_results": {"notes": ["With a gap as narrow as this crystal's, r²SCAN can put the wrong valley lowest, as it does in Ge.", "Through its 7 O, Ca shares faces with 2 Ca, edges with 7 Ca and 4 Pd, and corners with 6 Ca and 1 Pd. Through its 4 O, Pd shares edges with 8 Ca, and corners with 2 Ca and 2 Pd (Pd–O–Pd 180°).", "The relaxed crystal is itself among the listed phases, one built by analogy with a form of Sr₂PdO₃.", "No moments survive from a start with parallel spins.", "The band gap is indirect, from the zone-boundary point k = (0, 0.5, 0.5) to Γ. The least direct gap lies at the zone-boundary point k = (0, 0, 1). Here k is in the reciprocal axes of the conventional cell.", "In our tests on compounds of Rh, Ir, Pd, Pt or Au with oxygen or a halogen, so narrow a gap in r²SCAN was typically 45 to 65% narrower than HSE06's, which may itself be too wide."]}, "run_times": {"relaxation_and_ground_state": ["The learned potential PET-MAD, first guess at the structure, which DFT may not use (6 atoms): 16 s on 4 vCPUs (AMD EPYC).", "r²SCAN single point, 3 runs (6 atoms): from 7 s (144 k-points, spin-polarised) to 10 s (576 k-points) on 4 vCPUs (AMD EPYC), summing to 26 s.", "r²SCAN relaxation (6 atoms, 240 k-points, 5 steps): 7 s on 4 vCPUs (AMD EPYC).", "r²SCAN single point with band energies, 2 runs (6 atoms, 288 k-points): 10 s (bands at 30 k-points) and 12 s (bands at 266 k-points) on 4 vCPUs (AMD EPYC).", "Together these used 4.7 vCPU-minutes."]}}